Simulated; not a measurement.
{"formula": "Cu5Ag4", "space_group": "I4/mmm", "property": "electric field gradients and quadrupole couplings", "method": {"name": "r²SCAN", "program": "dft", "known_error": "In our tests on 74 crystals, 83 quadrupole couplings of various elements lay typically 10% from the measured ones, and within 25% four times in five, though small ones can be far off."}, "notes": ["The gradients are for atoms at rest. Vzz is the tensor's principal value of largest size. A coupling is the size of eQVzz/h, for the isotope's tabulated quadrupole moment Q (Stone, IAEA, INDC(NDS)-0833, 2021). A site's number counts its element's sites in the structure's order."], "caution": "Some of these results are doubtful; see the notes after them.", "structure": {"cell": {"a": 2.882, "c": 30.465}, "sites": [["Cu", "2a", 0, 0, 0], ["Cu", "4e", 0, 0, 0.0906], ["Cu", "4e", 0, 0, 0.4546], ["Ag", "4e", 0, 0, 0.2161], ["Ag", "4e", 0, 0, 0.3519]], "relaxed_in": "r²SCAN", "starting_structure": "a calculated one from the Open Quantum Materials Database"}, "values": {"sites": {"Cu1": {"Vzz_1e21_V_per_m2": -0.31, "asymmetry": 0.0, "Vzz_axis": "along c", "isotope": "63Cu", "quadrupole_coupling_size_MHz": 1.65, "highest_NQR_line_MHz": 0.827}, "Cu2": {"Vzz_1e21_V_per_m2": -0.2, "asymmetry": 0.0, "Vzz_axis": "along c", "isotope": "63Cu", "quadrupole_coupling_size_MHz": 1.08, "highest_NQR_line_MHz": 0.542}, "Cu3": {"Vzz_1e21_V_per_m2": 0.36, "asymmetry": 0.0, "Vzz_axis": "along c", "isotope": "63Cu", "quadrupole_coupling_size_MHz": 1.94, "highest_NQR_line_MHz": 0.969}, "Ag1": {"Vzz_1e21_V_per_m2": -0.01}, "Ag2": {"Vzz_1e21_V_per_m2": null}}}, "ground_state": {"method": "r²SCAN", "program": "dft", "energy_above_hull_meV_per_atom": 47, "magnetic_order": "none"}, "notes_on_the_results": {"notes": ["In 10²¹ V/m², Vzz comes out as −0.24 (asymmetry 0.00) at Ag2. That isn't given as a value, since it changes much with the k-points.", "At Cu2, a coarser mesh of k-points changes the gradient by 15%.", "At Cu3, a coarser mesh of k-points changes the gradient by 10%.", "By Löwdin's projections, Cu1's d orbitals hold 9.81 electrons, and dxy + dx²−y² − (dxz + dyz)/2 − dz² is 0.00, with z along the axis of Vzz; Cu2's d orbitals hold 9.82 electrons, and dxy + dx²−y² − (dxz + dyz)/2 − dz² is 0.00, with z along the axis of Vzz; Cu3's d orbitals hold 9.81 electrons, and dxy + dx²−y² − (dxz + dyz)/2 − dz² is 0.00, with z along the axis of Vzz. These counts move charge from anions to cations, so they compare only between sites with like neighbours, and to about 0.03 electron. A positive imbalance makes Vzz more positive, but uneven p orbitals, which aren't counted, often outweigh it.", "At Ag1, a coarser mesh of k-points may change the gradient by up to a quarter, or by 0.04 × 10²¹ V/m² where it is small.", "At Ag1 the asymmetry comes out as 0.00. Only Vzz is given as a value, and it shows only that the gradient is near zero, since in a metal so small a one may be mostly the k-mesh's noise.", "The remaining notes are on the crystal's structure and ground state.", "The crystal's relaxation began in space group Immm with 9 atoms in the primitive cell, and ended within 0.03 Å of the higher symmetry of space group I4/mmm."]}, "run_times": {"this_property": ["r²SCAN single point with electric field gradients, 2 runs (9 atoms): 29 s (1,936 k-points) and 53 s (3,200 k-points) on 16 vCPUs (Intel Xeon).", "r²SCAN single point (9 atoms, 676 k-points): 1.8 min on 4 vCPUs (Intel Xeon).", "Together these used 29 vCPU-minutes."]}}